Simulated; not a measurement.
{"formula": "Ag3GaAl2", "space_group": "P2_1/m", "property": "optical response and colour of a metal", "method": {"name": "r²SCAN", "program": "dft", "known_error": "In our tests on 21 metals, its reflectance near 633 nm missed the measured one by 4 percentage points in the median, but by 19 to 28 in copper, TiN and AuAl₂, and in an earlier test by 38 in VN."}, "notes": ["The spectrum is that of independent particles, without local fields or spin–orbit coupling. The free electrons' damping isn't calculated, but taken as 0.1 eV. The transitions between bands are smeared by 0.1 eV, and their lifetimes, which would smooth peaks and dips, are left out.", "A reflectance is a flat surface's at normal incidence, and the colour is that of its mirror reflection in daylight. They and ε are means over polarisations. The film is free-standing and has that mean ε, and the sunlight is AM1.5G. The sphere is far smaller than the wavelength, and a value for a range is a mean over photon energy. The dip is the lowest clear local minimum from 390 to 750 nm, and its place is only rough.", "r²SCAN puts the filled d bands of Ag too high, so any transitions from them begin too low, in a true metal by some tenths of an eV.", "The lowest plasmon is taken as the first energy at which ε₁ rises through zero with an ε₂ under 2, or under 5 if that zero is sharp. The strongest peak of energy loss can lie far higher. Over 8 eV ε₁ often grazes zero, so the plasmon can be many eV wide, and another zero could have counted. Its energy hasn't been tested against measurement."], "values": {"unscreened_plasma_energy_of_free_electrons_eV": 5.62, "least_unscreened_plasma_energy_over_polarisations_eV": 5.03, "polarisation_of_plasmon_and_onset": "in the direction in which the crystal conducts best", "lowest_plasmon_eV": 11.48, "interband_onset_eV": null, "reflectance_percent": {"450 nm": 74, "550 nm": 72, "633 nm": 70, "650 nm": 70}, "permittivity_at_633_nm": {"ε1": -14, "ε2": 30}, "dip_in_reflectance": {"wavelength_nm": 660, "reflectance_percent": 70}, "interband_ε2": {"0.5 eV": 117, "0.75 eV": 88, "1 eV": 53, "1.25 eV": 38, "1.5 eV": 32, "2 eV": 29, "3 eV": 13, "5 eV": 2.9}, "plasmonic_quality_−ε1/ε2_at_633_nm": 0.45, "colour_CIELAB": {"L*": 88, "a*": 0, "b*": -2, "C*": 2}, "sunlight_absorbed_by_an_opaque_piece_percent": 25, "daylight_through_a_10_nm_film_percent": 14, "width_of_hyperbolic_range_eV": 0.0, "absorption_of_a_small_sphere_in_water_um2_per_um3": {"400 to 700 nm": 8.6, "700 to 1350 nm": 3.0}, "mean_interband_ε2_from_800_to_2500_nm": 61}, "structure": {"cell": {"a": 5.521, "b": 4.865, "c": 7.554, "beta": 100.47}, "sites": [["Ag", "2e", 0.0244, 0.25, 0.1162], ["Ag", "2e", 0.2078, 0.25, 0.7826], ["Ag", "2e", 0.3643, 0.25, 0.4469], ["Ga", "2e", 0.7051, 0.25, 0.7801], ["Al", "2e", 0.5263, 0.25, 0.1124], ["Al", "2e", 0.8627, 0.25, 0.4453]], "relaxed_in": "r²SCAN", "starting_structure": "a calculated one from the Alexandria database"}, "ground_state": {"method": "r²SCAN", "program": "dft", "energy_above_hull_meV_per_atom": 62, "magnetic_order": "none"}, "notes_on_the_results": {"notes": ["The free electrons' plasma energy is 5.62 eV (6.4 along b, 5.4 at 29° from a and 5.0 at 40° from c). The plasmon is given for light polarised in the direction in which the crystal conducts best. With the transitions between bands, the lowest plasmon lies at 11.48 eV, where that polarisation's ε₁ rises through zero and ε₂, with the free electrons' part, is 1.2.", "For light polarised in the direction in which the crystal conducts best, the ε₂ of the transitions between bands is already over 1 at 0.3 eV, the lowest energy that is looked at, so no onset is given. A clear window, in which it stays under 1 just above the plasmon, is looked for only where the plasmon lies under 5 eV.", "At 633 nm, by axis, ε is −23 + 22i along b, −18 + 34i along c and 0.08 + 34i perpendicular to the bc plane. Depending on the polarisation, the reflectance runs from 62 to 77%, a contrast of 16 points by the unrounded values.", "The absorption of a small sphere of it in water has no strong, clear peak between 0.5 and 5 eV, but rises to 181 μm² per μm³ by 5 eV. The sphere's plasmon needs ε₁ near −3.5 and a small ε₂.", "From 1.52 eV to 1.96 eV, ε₁ is negative for one polarisation and positive for another. But to count as hyperbolic it has to be larger in size than ε₂ in both, and no such range is 0.05 eV wide. Within that stretch it comes nearest at 1.68 eV, where ε is −30 + 25i along b and 3.0 + 30i perpendicular to the bc plane.", "The remaining notes are on the crystal's structure and ground state.", "Another structure of this formula, one from Alexandria in space group Pmmn, lies 36 meV per atom below the crystal."]}, "run_times": {"this_property": ["r²SCAN single point with independent-particle optics (12 atoms, 288 k-points, 138 bands, k·p interpolation between the k-points): 68 s on 16 vCPUs (Intel Xeon)."]}}